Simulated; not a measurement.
{"formula": "Dy6CoTe2", "space_group": "P-62m", "property": "magnetic ground state among collinear orders", "method": {"name": "r²SCAN+rVV10", "program": "our DFT code", "known_error": "On metals of V to Ni other than oxides and halides in our tests, it told rightly whether a magnet has a net moment or is an antiferromagnet in 82 of 96, made strong magnets' net moments 14% too large on average, and gave moments to 13 of 22 that have no magnetic order. Its competing phases and elements may have used one too. Put on one zero, their energies agreed within 0.13 meV per atom in nine of ten, but about one magnetic run in fifty ended in another state."}, "notes": ["The moments are spins alone, and a site's is that within a sphere whose radius is about 0.4 of its atom's shortest bond.", "A label such as Dy1 counts that element's sites, in the structure's order.", "The values with spin–orbit coupling rest on a further run, with no atom moved and the spins started along c. All the others leave it out. That run, and the one without it on the same k-points, are VASP's in r²SCAN, since our DFT code can't add it with our PAW files that hold 4f electrons in the core. VASP's hold them there too.", "Moments that are too large can reverse the polarisation's sign, as they do in iron.", "Dy is calculated as trivalent, with its 4f electrons held in the core, so their moment and levels are left out. Its PAW file is pslibrary's, regenerated with an added f projector that was set by agreement with VASP.", "In our tests, without rVV10, r²SCAN made most magnetic metals' net moments too large, a few by over half. A weak moment can be several times too large, and even a large one may not be real.", "The ground state's values with spin–orbit coupling are our DFT code's without it, plus the changes that VASP finds in r²SCAN, since our DFT code can't add it with our PAW files that hold 4f electrons in the core."], "caution": "Some of these results are doubtful; see the notes after them.", "values": {"magnetic_order_without_4f_moments": "ferromagnetic", "kind_of_order_is_decided_in_this_method": false, "net_moment_without_4f_moments_μB_per_formula_unit": 2.22, "magnetisation_without_4f_moments_T": 0.11, "site_moments_without_4f_moments_μB": {"Dy1": 0.14, "Co": 1.0}, "spin_polarisation_at_fermi_level_percent_without_4f_moments": -11, "with_spin_orbit": {"sizes_of_spin_moments_without_4f_moments_μB": {"Co": 0.66}, "net_spin_moment_without_4f_moments_μB_per_formula_unit": 1.79}, "without_it_on_the_same_k_points": {"sizes_of_spin_moments_without_4f_moments_μB": {"Co": 0.99}, "net_spin_moment_without_4f_moments_μB_per_formula_unit": 1.99}, "list_of_orders": [{"order": "parallel spins", "energy_meV_per_magnetic_atom": 0}, {"order": "spins opposed in none of the Co–Co pairs at 3.92 Å and 2/3 at 8.26 Å", "energy_meV_per_magnetic_atom": 6.0}, {"order": "spins opposed in half of the Co–Co pairs at 3.92 Å and none at 8.26 Å", "energy_meV_per_magnetic_atom": 25}, {"order": "spins opposed in all of the Co–Co pairs at 3.92 Å and none at 8.26 Å (0.8 μB on Co)", "energy_meV_per_magnetic_atom": 47}]}, "structure": {"cell": {"a": 8.263, "c": 3.924}, "sites": [["Dy", "3f", 0.4004, 0, 0], ["Dy", "3g", 0.7653, 0, 0.5], ["Co", "1a", 0, 0, 0], ["Te", "2d", "1/3", "2/3", 0.5]], "relaxed_in": "r²SCAN+rVV10", "starting_structure": "a calculated one from the Materials Project"}, "ground_state": {"method": "r²SCAN+rVV10", "program": "our DFT code", "energy_above_hull_meV_per_atom": 10}, "notes_on_the_results": {"notes": ["By their coarse meshes of k-points, the list's energies can be several meV off.", "The polarisation is averaged over about 0.1 eV, and is negative since it favours the minority spin.", "The magnetic order is undecided, since the lowest states are too close to rank with confidence. One of them has opposed spins and no net moment, and the values are for another.", "This is the lowest state found from six collinear starts. The list's distances and energies, per Co, are from rougher runs with fewer k-points, on the structure relaxed from parallel spins. With the full k-points, and relaxed only where that promised a gain, the best other state lies 1.8 meV per Co higher. The list leaves out further states, from +51 up.", "Its lanthanide's own metal may have a lower magnetic order or stacking than we have counted, which could raise the energy above the hull slightly."]}}